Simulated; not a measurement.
{"formula": "LaY2Pt2AgIn3", "space_group": "Amm2", "property": "orbital make-up of the electronic states", "method": {"name": "r²SCAN, with Löwdin's projections of the states", "program": "our DFT code", "known_error": "In our tests on 61 crystals, our DFT code and VASP agreed within 0.05 eV on a centre and 1 point on a share nine times in ten, but another choice of orbitals often changes a share by 10 to 60% of itself, and typically moves a centre by 0.1 eV, or by 0.3 for an early metal's d and 0.7 for a metal's p."}, "notes": ["Our DFT code projects the states on free atoms' orbitals, made orthogonal by Löwdin's method, and our own script averages over energy, so counts and shares are approximate.", "A shell's centre is the mean energy of the middle 80% of its filled states, over all its element's atoms, and its marks are the means around their 10% and 90% points. Its count includes its share of the bonds, so a formally empty shell has one too.", "Energies are from the Fermi level, and states are counted down to −12 eV, or −17 for La 5d, Y 4d, In 5s and In 5p. A shell may have gaps between its marks, so its centre is a mean and needn't be a level. Weight in a distant band can pull a mark far out, and the centre too.", "Densities of states are of both spins, and are converged to about 5%, except beside narrow peaks and in dips. Those at the Fermi level are averaged over about 0.1 eV, so beside a steep edge they take in its tail.", "The rest of the states lies in shells that aren't named, such as most elements' outer s, or in no orbital, as between the atoms. Most metals' empty p shells aren't projected on, so their neighbours' counts and shares take in part of that weight.", "The d shells of La and Y are wide enough to take in part of the neighbours' states, so their weight in the filled states and at the Fermi level can be too high.", "The f shell of La is empty in the free atom, so its count is mixed in from other states, and its weight in the filled states and at the Fermi level depends much on the projection.", "These states are calculated without spin–orbit coupling, which would split In 5p and Pt 5d."], "values": {"filled_shells": {"La 5d": {"electrons_per_atom": 2.2, "centre_eV": -2.51, "lower_mark_eV": -5.8, "upper_mark_eV": -0.3}, "La 4f": {"electrons_per_atom": 0.2, "centre_eV": -1.89, "lower_mark_eV": -4.0, "upper_mark_eV": -0.2}, "Y 4d": {"electrons_per_atom": 2.0, "centre_eV": -2.44, "lower_mark_eV": -5.6, "upper_mark_eV": -0.3}, "Pt 5d": {"electrons_per_atom": 9.0, "centre_eV": -3.29, "lower_mark_eV": -4.0, "upper_mark_eV": -2.3}, "Ag 4d": {"electrons_per_atom": 9.7, "centre_eV": -5.56, "lower_mark_eV": -6.4, "upper_mark_eV": -4.8}, "In 5s": {"electrons_per_atom": 1.2, "centre_eV": -5.79, "lower_mark_eV": -7.7, "upper_mark_eV": -1.9}, "In 5p": {"electrons_per_atom": 2.3, "centre_eV": -2.46, "lower_mark_eV": -5.9, "upper_mark_eV": -0.3}}, "states_at_the_fermi_level_per_eV_per_atom": 0.48, "mean_states_per_eV_per_atom_in_ranges_from_the_fermi_level": {"−1.5 to 0 eV": 0.53, "−0.3 to 0 eV": 0.65, "0 to 0.3 eV": 0.39, "0 to 1.5 eV": 0.43}, "shares_at_the_fermi_level_percent": {"In 5p": 34, "Y 4d": 27, "La 5d": 15, "Pt 5d": 7, "In 5s": 2, "La 4f": 2, "Ag 4d": 1, "the rest": 12}, "states_at_the_fermi_level_per_eV_per_atom_of_its_element": {"La 5d": 0.64, "La 4f": 0.072, "Y 4d": 0.58, "Pt 5d": 0.16, "Ag 4d": 0.046, "In 5s": 0.03, "In 5p": 0.49}}, "structure": {"cell": {"a": 3.906, "b": 13.532, "c": 7.802}, "sites": [["La", "2a", 0, 0, 0], ["Y", "4d", 0, 0.2069, 0.3774], ["Pt", "4e", 0.5, 0.1695, 0.0837], ["Ag", "2a", 0, 0, 0.5826], ["In", "2b", 0.5, 0, 0.3277], ["In", "4e", 0.5, 0.134, 0.7118]], "relaxed_in": "r²SCAN", "starting_structure": "a calculated one from the Open Quantum Materials Database"}, "ground_state": {"method": "r²SCAN", "program": "our DFT code", "energy_above_hull_meV_per_atom": 17, "magnetic_order": "none"}, "notes_on_the_results": {"notes": ["Within 1.5 eV of the Fermi level the density of states, per eV and atom and averaged over about 0.1 eV, is highest (0.83) at the upper end of that range. Within 1.5 eV of the Fermi level it is lowest (0.30) at +0.70 eV."]}, "run_times": {"this_property": ["Our DFT code, r²SCAN single point with density of states (9 atoms, 324 k-points, 1,700-point k-mesh for the density of states): 51 s on 16 vCPUs (AMD EPYC)."]}}